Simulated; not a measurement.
{"formula": "Sr2GaTaO6", "space_group": "I4/m", "property": "infrared spectrum", "method": {"name": "r²SCAN, from the harmonic vibrations at Γ and the Born charges", "program": "dft", "known_error": "In our tests of r²SCAN on 200 measured infrared and Raman lines of 41 crystals, half of the frequencies were within 1.6% and nine in ten within 7%, soft ones worst, but no intensity was compared with a measurement."}, "notes": ["By symmetry, the optical modes are 3Ag + 3Bg + 3Eg, seen in Raman spectra alone; 4Au + 5Eu, seen in infrared spectra alone; and Bu, seen in neither.", "The lines are at their harmonic, transverse frequencies. Stability away from Γ wasn't calculated. Only some are described one by one, mostly the strongest. Intensities are areas, averaged over directions and for a mole of the formula as it's written. A relative one has the largest as 100, and is null where symmetry forbids the line. Brackets give the direction of the field that is absorbed. Only the main shares of the kinetic energy are given. A line with no motion named may still stretch bonds.", "The values leave out spin–orbit coupling.", "The remaining notes are on the crystal's structure and ground state.", "In a wide-gap oxide of Ti, V, Nb, Ta, Mo or W, the gap in r²SCAN is typically 0 to 15% below the measured edge of absorption, by our tests.", "With spin–orbit coupling a gap in r²SCAN is usually too narrow, so it needn't be nearer the real one than the gap without."], "caution": "Some of these results are doubtful; see the notes after them.", "values": {"infrared_active_lines": 9, "strongest_line_cm-1": 241, "its_intensity_km_per_mol": 3290, "total_intensity_km_per_mol": 10307, "highest_polar_longitudinal_frequency_cm-1": 754, "lines": [{"frequency_cm-1": 19, "symmetry": "Eg", "relative_intensity": null, "raman_active": true, "kinetic_energy": "O 98%"}, {"frequency_cm-1": 135, "symmetry": "Eu (⊥ c)", "relative_intensity": 22, "raman_active": false, "kinetic_energy": "Sr 65%, O 16%"}, {"frequency_cm-1": 149, "symmetry": "Au (∥ c)", "relative_intensity": 9, "raman_active": false, "kinetic_energy": "Sr 66%, Ta 17%"}, {"frequency_cm-1": 241, "symmetry": "Eu (⊥ c)", "relative_intensity": 100, "raman_active": false, "kinetic_energy": "O 56%, Ga 33%"}, {"frequency_cm-1": 249, "symmetry": "Au (∥ c)", "relative_intensity": 61, "raman_active": false, "kinetic_energy": "O 57%, Ga 39%"}, {"frequency_cm-1": 281, "symmetry": "Au (∥ c)", "relative_intensity": 6, "raman_active": false, "kinetic_energy": "Ta 43%, Ga 43%"}, {"frequency_cm-1": 287, "symmetry": "Eu (⊥ c)", "relative_intensity": 19, "raman_active": false, "kinetic_energy": "Ga 47%, Ta 34%, O 20%"}, {"frequency_cm-1": 616, "symmetry": "Eu (⊥ c)", "relative_intensity": 62, "raman_active": false, "kinetic_energy": "O 98%", "motion": "stretches Ta–O and Ga–O"}, {"frequency_cm-1": 618, "symmetry": "Au (∥ c)", "relative_intensity": 30, "raman_active": false, "kinetic_energy": "O 98%", "motion": "stretches Ta–O and Ga–O"}, {"frequency_cm-1": 854, "symmetry": "Ag", "relative_intensity": null, "raman_active": true, "kinetic_energy": "O 100%", "motion": "stretches Ta–O and Ga–O"}], "all_absorbing_lines_cm-1": [135, 149, 241, 249, 267, 281, 287, 616, 618], "their_relative_intensities": [22, 9, 100, 61, 4, 6, 19, 62, 30]}, "structure": {"cell": {"a": 5.561, "c": 7.927}, "sites": [["Sr", "4d", 0, 0.5, 0.25], ["Ga", "2a", 0, 0, 0], ["Ta", "2b", 0, 0, 0.5], ["O", "4e", 0, 0, 0.2502], ["O", "8h", 0.2222, 0.2777, 0]], "relaxed_in": "r²SCAN", "starting_structure": "a measured one from the Crystallography Open Database"}, "ground_state": {"method": "r²SCAN", "program": "dft", "energy_above_hull_meV_per_atom": 0, "magnetic_order": "none"}, "notes_on_the_results": {"notes": ["The Born charges, as means over directions and each element's atoms, are 2.54 for Sr, 4.13 for Ga, 6.35 for Ta and −2.59 for O.", "The lowest vibration at Γ, at 19 cm⁻¹, is too near zero to tell whether the crystal would distort."]}, "run_times": {"this_property": ["r²SCAN DFPT Γ-point phonons, permittivity and Born charges with their ground state (10 atoms, 4×4×4 k-mesh, 4×4×4 k-mesh for the field's response in a reduced basis): 2.0 min on 16 vCPUs (AMD EPYC)."]}}